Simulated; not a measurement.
{"material": "TaS₂ on Si(110)", "family": "metallic compounds on silicon and germanium", "design": {"semiconductor": "Si", "face": "(110)", "contact": "TaS2"}, "name": "TaS₂ on Si(110)", "semiconductor": "Si", "semiconductor_face": "(110)", "contact": "TaS2", "contact_structure": "relaxed from COD 9007815", "contact_space_group": "P6_3/mmc", "spin": "none, so any magnetic order is left out", "terminating_element": null, "segregated_element": null, "method": "Periodic cells of alternating semiconductor and contact, each with two interfaces and its own orientation of the contact, which takes the strain. The learned potential PET-MAD chose each cell's endings and arrangement. Our DFT code then relaxed all but the semiconductor's middle in r²SCAN (PAW, 480 eV). A barrier joins r²SCAN's Fermi level to the bulk's HSE06 band edges through the electrostatic potential in that middle, with spin–orbit coupling in the valence edge. It and the interface energy are means of the cell's two interfaces. The interface energy is against the bulk semiconductor and the strained contact, whose strain energy is the learned potential's, at the chemical potentials given, which are in the middle of any range that is left free, and against the pure element for any added atoms. That with no reservoir has each cell at the potentials that favour it least, of those that the two crystals allow. A relaxation has settled once its forces are under 0.12 eV/Å and the next step promises under 0.03 eV, or once they are under 0.35 eV/Å and two steps have gained under 0.03 eV.", "check_against_measurements": {"summary": "This method failed its comparison with measurements on such contacts. Against published barriers of 12 compound contacts on Si and Ge, half of them sputtered nitrides and most with one reading, it was 0.30 eV off (root mean square). The difference between two contacts was 0.36 eV off, which is worse than the 0.26 eV of predicting none, and had the right sign in only 7 of 18 pairs that differ by 0.2 eV or more. Three of the nitrides, including the worst miss, had an amorphous layer at the interface, which the calculation lacks, but it fails without them too. SiGe and interface energies are unchecked. So these values are this method's, and aren't known to be a real contact's.", "properties": {}}, "notes": ["every interface is clean and at 0 K; the search lets the outer 3 to 4 Å of each crystal mix, which for a reactive metal can take up most or all of the contact, as that may be only 11 Å thick", "the search is short and can miss the lowest arrangement, and the barriers have no image lowering or band bending", "the k-mesh is shifted to leave out the zone's centre, so states at a band's very edge aren't sampled; a negative barrier means that the Fermi level lies in the band, and its size is rough", "VASP supplied the band edges' small steps from the k-mesh to the true extrema, and the spin–orbit shift"], "caution": "Some of these results are doubtful; see the notes after them.", "electron_barrier_eV": 0.04, "hole_barrier_eV": 1.08, "hse06_band_gap_eV": 1.12, "interface_energy_J_per_m2": 0.84, "interface_energy_with_no_reservoir_J_per_m2": 0.94, "values_are": "means over the cells", "cells_without_a_result": 0, "barrier_standard_error_eV": 0.1, "barrier_standard_error_is": "from the 0.14 eV by which such a contact's cells usually scatter", "chemical_potentials_against_the_elements_eV": {"Si": 0.0, "Ta": -1.79, "S": -0.89}, "cells": [{"contact_face": "(0001)", "contact_strains_percent": [-3.9, -5.9], "area_angstrom2": 104.6, "formula": "S96Si130Ta48", "electron_barrier_eV": -0.01, "hole_barrier_eV": 1.13, "interface_energy_J_per_m2": 0.81, "k_mesh": [6, 2, 1], "largest_force_eV_per_angstrom": 0.084, "relaxation_settled": true, "thickest_mixed_layer_angstrom": 0.0, "contact_atoms": 144, "contact_atoms_over_3.6_angstrom_from_the_semiconductors": 120, "structure_from_the_learned_potential": {"lattice_angstrom": [[0.0, 5.44, 0.0], [-19.232, 0.0, 0.0], [-8.003, 1.806, 50.048]], "species": ["S", "S", "S", "S", "S", "S", "S", "S", "S", "S", "S", "S", "Ta", "Ta", "Ta", "Ta", "Ta", "Ta", "Ta", "Ta", "Ta", "Ta", "Ta", "Ta", "S", "S", "S", "S", "S", "S", "S", "S", "S", "S", "S", "S", "Si", "Si", "Si", "Si", "Si", "Si", "Si", "Si", "Si", "Si", "Si", "Si", "Si", "Si", "Si", "Si", "Si", "Si", "Si", "Si", "Si", "Si", "Si", "Si", "Si", "Si", "Si", "Si", "Si", "Si", "Si", "Si", "Si", "Si", "Si", "Si", "Si", "Si", "Si", "Si", "Si", "Si", "Si", "Si", "Si", "Si", "Si", "Si", "Si", "Si", "Si", "Si", "Si", "Si", "Si", "Si", "Si", "Si", "Si", "Si", "Si", "Si", "Si", "Si", "Si", "Si", "Si", "Si", "Si", "Si", "Si", "Si", "Si", "Si", "Si", "Si", "Si", "Si", "Si", "Si", "Si", "Si", "Si", "Si", "Si", "Si", "Si", "Si", "Si", "Si", "Si", "Si", "Si", "Si", "Si", "Si", "Si", "Si", "Si", "Si", "Si", "Si", "Si", "Si", "Si", "Si", "Si", "Si", "Si", "Si", "Si", "Si", "Si", "Si", "Si", "Si", "Si", "Si", "Si", "Si", "Si", "Si", "Si", "Si", "Si", "Si", "Si", "Si", "Si", "Si", "S", "S", "S", "S", "S", "S", "S", "S", "S", "S", "S", "S", "Ta", "Ta", "Ta", "Ta", "Ta", "Ta", "Ta", "Ta", "Ta", "Ta", "Ta", "Ta", "S", "S", "S", "S", "S", "S", "S", "S", "S", "S", "S", "S", "S", "S", "S", "S", "S", "S", "S", "S", "S", "S", "S", "S", "Ta", "Ta", "Ta", "Ta", "Ta", "Ta", "Ta", "Ta", "Ta", "Ta", "Ta", "Ta", "S", "S", "S", "S", "S", "S", "S", "S", "S", "S", "S", "S", "S", "S", "S", "S", "S", "S", "S", "S", "S", "S", "S", "S", "Ta", "Ta", "Ta", "Ta", "Ta", "Ta", "Ta", "Ta", "Ta", "Ta", "Ta", "Ta", "S", "S", "S", "S", "S", "S", "S", "S", "S", "S", "S", "S"], "cartesian_positions_angstrom": [[-15.288, 2.009, -17.137], [-13.57, 4.739, -17.122], [-16.956, 4.743, -17.013], [-11.903, 2.045, -16.989], [-18.558, 2.045, -16.835], [-10.315, 4.8, -16.795], [-0.881, 4.783, -16.657], [-8.758, 2.062, -16.639], [-2.45, 2.049, -16.553], [-7.19, 4.798, -16.531], [-4.027, 4.791, -16.49], [-5.612, 2.053, -16.49], [-15.228, 3.86, -15.574], [-13.641, 1.16, -15.555], [-16.817, 1.132, -15.42], [-12.056, 3.865, -15.396], [-18.382, 3.849, -15.224], [-10.495, 1.172, -15.178], [-0.737, 1.16, -15.051], [-8.892, 3.872, -15.046], [-2.361, 3.862, -14.965], [-7.275, 1.18, -14.928], [-5.634, 3.87, -14.908], [-3.993, 1.175, -14.888], [-15.189, 2.064, -13.944], [-13.705, 4.823, -13.923], [-16.63, 4.77, -13.758], [-12.289, 2.083, -13.73], [-18.18, 2.036, -13.59], [-10.657, 4.775, -13.575], [-0.61, 4.752, -13.464], [-9.034, 2.044, -13.417], [-7.337, 4.761, -13.36], [-2.266, 2.027, -13.343], [-3.963, 4.752, -13.327], [-5.656, 2.031, -13.29], [-15.46, 4.012, -11.859], [-13.319, 2.829, -11.791], [-17.439, 2.739, -11.575], [-11.36, 4.098, -11.547], [-0.108, 4.068, -11.413], [-9.476, 2.754, -11.37], [-1.988, 2.739, -11.283], [-7.595, 4.079, -11.287], [-3.858, 4.071, -11.246], [-5.728, 2.746, -11.223], [-15.385, 5.422, -9.879], [-13.443, 1.38, -9.859], [-17.317, 1.329, -9.702], [-11.507, 0.046, -9.67], [-0.014, 0.02, -9.557], [-9.581, 1.348, -9.533], [-1.928, 1.329, -9.463], [-7.666, 0.037, -9.456], [-3.844, 0.031, -9.424], [-5.752, 1.334, -9.414], [-15.365, 4.118, -7.84], [-13.479, 2.698, -7.835], [-17.262, 2.71, -7.762], [-11.573, 4.092, -7.745], [-19.189, 4.063, -7.669], [-9.642, 2.748, -7.655], [-1.893, 2.74, -7.606], [-7.705, 4.065, -7.601], [-5.769, 2.75, -7.572], [-3.828, 4.056, -7.578], [-13.475, 1.386, -5.831], [-9.651, 1.356, -5.759], [-5.773, 1.339, -5.718], [-1.891, 1.341, -5.734], [-17.268, 1.371, -5.8], [-11.574, -0.004, -5.793], [-7.715, 0.024, -5.731], [-3.833, 0.023, -5.722], [0.043, 0.006, -5.764], [-15.367, -0.018, -5.83], [-11.539, 4.08, -3.846], [-7.693, 4.08, -3.846], [-3.846, 4.08, -3.846], [0.0, 4.08, -3.846], [-15.386, 4.08, -3.846], [-9.616, 2.72, -3.846], [-5.77, 2.72, -3.846], [-1.923, 2.72, -3.846], [-17.309, 2.72, -3.846], [-13.462, 2.72, -3.846], [-9.616, 1.36, -1.923], [-5.77, 1.36, -1.923], [-1.923, 1.36, -1.923], [-17.309, 1.36, -1.923], [-13.462, 1.36, -1.923], [-7.693, 0.0, -1.923], [-3.846, 0.0, -1.923], [-19.232, 0.0, -1.923], [-15.386, 0.0, -1.923], [-11.539, 0.0, -1.923], [-7.693, 4.08, 0.0], [-3.846, 4.08, 0.0], [0.0, 4.08, 0.0], [-15.386, 4.08, 0.0], [-11.539, 4.08, 0.0], [-5.77, 2.72, 0.0], [-1.923, 2.72, 0.0], [-17.309, 2.72, 0.0], [-13.462, 2.72, 0.0], [-9.616, 2.72, 0.0], [-5.77, 1.36, 1.923], [-1.923, 1.36, 1.923], [-17.309, 1.36, 1.923], [-13.462, 1.36, 1.923], [-9.616, 1.36, 1.923], [-3.846, 0.0, 1.923], [-19.232, 0.0, 1.923], [-15.386, 0.0, 1.923], [-11.539, 0.0, 1.923], [-7.693, 0.0, 1.923], [-3.846, 4.08, 3.846], [0.0, 4.08, 3.846], [-15.386, 4.08, 3.846], [-11.539, 4.08, 3.846], [-7.693, 4.08, 3.846], [-1.923, 2.72, 3.846], [-17.309, 2.72, 3.846], [-13.462, 2.72, 3.846], [-9.616, 2.72, 3.846], [-5.77, 2.72, 3.846], [-1.962, 1.366, 5.8], [-17.341, 1.339, 5.736], [-13.46, 1.338, 5.72], [-9.581, 1.351, 5.757], [-5.753, 1.378, 5.826], [-0.044, 0.0, 5.767], [-15.402, 0.021, 5.721], [-11.519, 0.02, 5.731], [-7.658, -0.009, 5.793], [-3.863, -0.027, 5.836], [-15.404, 4.053, 7.578], [-13.465, 2.747, 7.578], [-11.526, 4.06, 7.6], [-17.34, 2.735, 7.612], [-9.592, 2.738, 7.656], [-0.044, 4.054, 7.673], [-7.658, 4.076, 7.74], [-1.969, 2.696, 7.768], [-5.752, 2.682, 7.831], [-3.864, 4.102, 7.846], [-15.389, 0.032, 9.42], [-13.479, 1.332, 9.422], [-11.565, 0.036, 9.451], [-17.303, 1.327, 9.472], [-9.651, 1.341, 9.536], [-19.217, 0.014, 9.558], [-7.729, 0.028, 9.664], [-1.916, 1.31, 9.708], [-5.795, 1.353, 9.845], [-3.852, 5.398, 9.89], [-15.362, 4.061, 11.23], [-13.492, 2.739, 11.238], [-11.622, 4.067, 11.269], [-17.231, 2.731, 11.3], [-9.745, 2.74, 11.382], [-19.115, 4.053, 11.402], [-7.851, 4.071, 11.535], [-1.774, 2.712, 11.584], [-5.904, 2.78, 11.778], [-3.762, 3.959, 11.858], [-15.252, 4.789, 13.296], [-13.557, 2.066, 13.328], [-11.859, 4.793, 13.331], [-16.929, 2.058, 13.379], [-18.625, 4.777, 13.445], [-10.197, 2.067, 13.446], [-8.525, 4.786, 13.561], [-1.006, 2.045, 13.61], [-6.948, 2.056, 13.725], [-2.613, 4.739, 13.778], [-5.496, 4.764, 13.928], [-4.015, 2.003, 13.951], [-13.577, 0.204, 14.885], [-15.217, 2.949, 14.914], [-16.854, 0.202, 14.946], [-11.944, 2.956, 14.951], [-10.315, 0.216, 15.026], [-18.467, 2.95, 15.073], [-8.72, 2.967, 15.188], [-0.832, 0.214, 15.221], [-7.151, 0.247, 15.385], [-2.39, 2.959, 15.441], [-5.566, 2.963, 15.556], [-3.978, 0.225, 15.582], [-13.599, 2.029, 16.488], [-15.182, 4.768, 16.499], [-12.022, 4.771, 16.539], [-16.756, 2.024, 16.551], [-10.452, 2.036, 16.631], [-18.321, 4.76, 16.67], [-8.897, 4.771, 16.799], [-0.644, 2.028, 16.837], [-7.305, 2.073, 16.98], [-2.245, 4.785, 17.029], [-5.65, 4.81, 17.126], [-3.929, 2.09, 17.142], [-13.6, 3.864, 20.096], [-11.987, 1.146, 20.112], [-16.827, 3.865, 20.11], [-15.214, 1.144, 20.096], [-0.804, 3.873, 20.172], [-18.434, 1.149, 20.139], [-3.995, 3.884, 20.215], [-2.401, 1.16, 20.199], [-7.182, 3.879, 20.199], [-5.588, 1.164, 20.215], [-10.38, 3.869, 20.139], [-8.778, 1.154, 20.171], [-15.209, 2.968, 21.701], [-13.608, 0.248, 21.702], [-18.413, 2.97, 21.746], [-16.81, 0.249, 21.717], [-2.388, 2.976, 21.807], [-0.784, 0.254, 21.778], [-5.595, 2.979, 21.823], [-3.992, 0.259, 21.823], [-8.802, 2.973, 21.779], [-7.199, 0.256, 21.807], [-12.007, 2.969, 21.718], [-10.405, 0.25, 21.746], [-13.614, 3.871, 23.311], [-12.024, 1.151, 23.326], [-16.791, 3.871, 23.325], [-15.201, 1.152, 23.31], [-0.756, 3.872, 23.382], [-18.386, 1.151, 23.351], [-3.984, 3.873, 23.424], [-2.367, 1.152, 23.408], [-7.218, 3.872, 23.409], [-5.602, 1.153, 23.424], [-10.429, 3.87, 23.352], [-8.827, 1.151, 23.382], [-13.602, 2.018, 26.745], [-12.015, 4.737, 26.746], [-16.786, 2.019, 26.702], [-15.192, 4.738, 26.729], [-0.766, 2.018, 26.645], [-18.388, 4.739, 26.672], [-4.001, 2.016, 26.63], [-2.382, 4.736, 26.63], [-7.229, 2.017, 26.672], [-5.618, 4.736, 26.646], [-10.426, 2.017, 26.731], [-8.831, 4.738, 26.704], [-15.21, 2.919, 28.337], [-13.609, 0.2, 28.354], [-18.415, 2.915, 28.276], [-16.812, 0.198, 28.308], [-2.39, 2.909, 28.231], [-0.786, 0.192, 28.247], [-5.598, 2.911, 28.247], [-3.994, 0.189, 28.231], [-8.804, 2.917, 28.309], [-7.202, 0.194, 28.276], [-12.008, 2.919, 28.355], [-10.407, 0.199, 28.339], [-13.614, 2.027, 29.959], [-12.0, 4.747, 29.96], [-16.834, 2.023, 29.915], [-15.227, 4.746, 29.943], [-0.799, 2.013, 29.855], [-18.436, 4.739, 29.883], [-3.987, 2.009, 29.838], [-2.393, 4.729, 29.838], [-7.176, 2.018, 29.883], [-5.581, 4.732, 29.854], [-10.386, 2.026, 29.945], [-8.778, 4.743, 29.916]]}, "structure_relaxed_in_r2scan": {"lattice_angstrom": [[0.0, 5.44, 0.0], [-19.232, 0.0, 0.0], [-8.125, 1.903, 49.93]], "species": ["S", "S", "S", "S", "S", "S", "S", "S", "S", "S", "S", "S", "Ta", "Ta", "Ta", "Ta", "Ta", "Ta", "Ta", "Ta", "Ta", "Ta", "Ta", "Ta", "S", "S", "S", "S", "S", "S", "S", "S", "S", "S", "S", "S", "Si", "Si", "Si", "Si", "Si", "Si", "Si", "Si", "Si", "Si", "Si", "Si", "Si", "Si", "Si", "Si", "Si", "Si", "Si", "Si", "Si", "Si", "Si", "Si", "Si", "Si", "Si", "Si", "Si", "Si", "Si", "Si", "Si", "Si", "Si", "Si", "Si", "Si", "Si", "Si", "Si", "Si", "Si", "Si", "Si", "Si", "Si", "Si", "Si", "Si", "Si", "Si", "Si", "Si", "Si", "Si", "Si", "Si", "Si", "Si", "Si", "Si", "Si", "Si", "Si", "Si", "Si", "Si", "Si", "Si", "Si", "Si", "Si", "Si", "Si", "Si", "Si", "Si", "Si", "Si", "Si", "Si", "Si", "Si", "Si", "Si", "Si", "Si", "Si", "Si", "Si", "Si", "Si", "Si", "Si", "Si", "Si", "Si", "Si", "Si", "Si", "Si", "Si", "Si", "Si", "Si", "Si", "Si", "Si", "Si", "Si", "Si", "Si", "Si", "Si", "Si", "Si", "Si", "Si", "Si", "Si", "Si", "Si", "Si", "Si", "Si", "Si", "Si", "Si", "Si", "S", "S", "S", "S", "S", "S", "S", "S", "S", "S", "S", "S", "Ta", "Ta", "Ta", "Ta", "Ta", "Ta", "Ta", "Ta", "Ta", "Ta", "Ta", "Ta", "S", "S", "S", "S", "S", "S", "S", "S", "S", "S", "S", "S", "S", "S", "S", "S", "S", "S", "S", "S", "S", "S", "S", "S", "Ta", "Ta", "Ta", "Ta", "Ta", "Ta", "Ta", "Ta", "Ta", "Ta", "Ta", "Ta", "S", "S", "S", "S", "S", "S", "S", "S", "S", "S", "S", "S", "S", "S", "S", "S", "S", "S", "S", "S", "S", "S", "S", "S", "Ta", "Ta", "Ta", "Ta", "Ta", "Ta", "Ta", "Ta", "Ta", "Ta", "Ta", "Ta", "S", "S", "S", "S", "S", "S", "S", "S", "S", "S", "S", "S"], "cartesian_positions_angstrom": [[-15.167, 1.92, -17.037], [-13.475, 4.625, -17.089], [-16.799, 4.67, -16.861], [-11.781, 1.921, -17.044], [-18.374, 1.965, -16.717], [-10.146, 4.668, -16.872], [-0.699, 4.691, -16.581], [-8.568, 1.964, -16.726], [-2.275, 1.962, -16.52], [-7.012, 4.691, -16.586], [-3.856, 4.694, -16.491], [-5.437, 1.962, -16.522], [-15.071, 3.744, -15.448], [-13.471, 1.048, -15.535], [-16.642, 1.06, -15.27], [-11.874, 3.749, -15.456], [-18.227, 3.761, -15.087], [-10.299, 1.058, -15.283], [-0.595, 1.07, -14.983], [-8.717, 3.761, -15.095], [-2.226, 3.778, -14.917], [-7.119, 1.07, -14.988], [-5.488, 3.779, -14.92], [-3.857, 1.077, -14.894], [-14.928, 1.959, -13.787], [-13.471, 4.678, -13.916], [-16.478, 4.698, -13.615], [-12.008, 1.958, -13.799], [-18.057, 1.924, -13.444], [-10.464, 4.699, -13.625], [-0.521, 4.678, -13.384], [-8.888, 1.924, -13.454], [-7.196, 4.677, -13.388], [-2.169, 1.925, -13.294], [-3.859, 4.675, -13.309], [-5.547, 1.925, -13.297], [-15.571, 4.041, -11.646], [-13.482, 2.882, -11.985], [-17.474, 2.711, -11.453], [-11.388, 4.036, -11.659], [-0.131, 4.032, -11.329], [-9.481, 2.709, -11.463], [-1.997, 2.683, -11.264], [-7.591, 4.029, -11.334], [-3.86, 4.024, -11.23], [-5.723, 2.682, -11.267], [-15.408, 5.474, -9.779], [-13.477, 1.431, -9.962], [-17.345, 1.327, -9.595], [-11.545, 0.032, -9.786], [-0.029, 0.009, -9.504], [-9.606, 1.324, -9.603], [-1.946, 1.304, -9.432], [-7.688, 0.008, -9.509], [-3.858, 0.008, -9.424], [-5.771, 1.304, -9.434], [-15.353, 4.106, -7.813], [-13.468, 2.684, -7.884], [-17.275, 2.736, -7.71], [-11.586, 4.108, -7.814], [-19.214, 4.052, -7.632], [-9.667, 2.732, -7.714], [-1.916, 2.731, -7.592], [-7.73, 4.052, -7.635], [-5.796, 2.73, -7.594], [-3.856, 4.037, -7.578], [-13.468, 1.393, -5.849], [-9.667, 1.364, -5.783], [-5.796, 1.335, -5.725], [-1.91, 1.336, -5.725], [-17.268, 1.365, -5.783], [-11.578, -0.02, -5.82], [-7.737, 0.01, -5.751], [-3.853, 0.016, -5.725], [0.032, 0.012, -5.75], [-15.357, -0.022, -5.821], [-11.539, 4.08, -3.846], [-7.693, 4.08, -3.846], [-3.846, 4.08, -3.846], [0.0, 4.08, -3.846], [-15.386, 4.08, -3.846], [-9.616, 2.72, -3.846], [-5.77, 2.72, -3.846], [-1.923, 2.72, -3.846], [-17.309, 2.72, -3.846], [-13.462, 2.72, -3.846], [-9.616, 1.36, -1.923], [-5.77, 1.36, -1.923], [-1.923, 1.36, -1.923], [-17.309, 1.36, -1.923], [-13.462, 1.36, -1.923], [-7.693, 0.0, -1.923], [-3.846, 0.0, -1.923], [-19.232, 0.0, -1.923], [-15.386, 0.0, -1.923], [-11.539, 0.0, -1.923], [-7.693, 4.08, 0.0], [-3.846, 4.08, 0.0], [0.0, 4.08, 0.0], [-15.386, 4.08, 0.0], [-11.539, 4.08, 0.0], [-5.77, 2.72, 0.0], [-1.923, 2.72, 0.0], [-17.309, 2.72, 0.0], [-13.462, 2.72, 0.0], [-9.616, 2.72, 0.0], [-5.77, 1.36, 1.923], [-1.923, 1.36, 1.923], [-17.309, 1.36, 1.923], [-13.462, 1.36, 1.923], [-9.616, 1.36, 1.923], [-3.846, 0.0, 1.923], [-19.232, 0.0, 1.923], [-15.386, 0.0, 1.923], [-11.539, 0.0, 1.923], [-7.693, 0.0, 1.923], [-3.846, 4.08, 3.846], [0.0, 4.08, 3.846], [-15.386, 4.08, 3.846], [-11.539, 4.08, 3.846], [-7.693, 4.08, 3.846], [-1.923, 2.72, 3.846], [-17.309, 2.72, 3.846], [-13.462, 2.72, 3.846], [-9.616, 2.72, 3.846], [-5.77, 2.72, 3.846], [-1.961, 1.381, 5.826], [-17.352, 1.349, 5.755], [-13.468, 1.344, 5.729], [-9.583, 1.348, 5.754], [-5.74, 1.38, 5.825], [-0.05, -0.007, 5.788], [-15.411, 0.022, 5.73], [-11.525, 0.022, 5.73], [-7.652, -0.007, 5.788], [-3.85, -0.036, 5.852], [-15.411, 4.067, 7.602], [-13.471, 2.759, 7.587], [-11.531, 4.066, 7.6], [-17.346, 2.743, 7.644], [-9.597, 2.742, 7.642], [-0.05, 4.066, 7.722], [-7.66, 4.064, 7.72], [-1.969, 2.69, 7.825], [-5.739, 2.69, 7.823], [-3.854, 4.115, 7.89], [-15.388, 0.051, 9.447], [-13.475, 1.348, 9.436], [-11.562, 0.05, 9.445], [-17.306, 1.348, 9.522], [-9.644, 1.347, 9.518], [-19.224, 0.029, 9.618], [-7.728, 0.026, 9.613], [-1.928, 1.327, 9.802], [-5.794, 1.325, 9.797], [-3.861, 5.365, 9.97], [-15.342, 4.111, 11.283], [-13.478, 2.769, 11.247], [-11.614, 4.111, 11.28], [-17.212, 2.763, 11.353], [-9.746, 2.762, 11.349], [-19.101, 4.086, 11.485], [-7.858, 4.084, 11.478], [-1.776, 2.756, 11.686], [-5.955, 2.751, 11.677], [-3.868, 3.919, 11.991], [-15.171, 4.866, 13.315], [-13.483, 2.117, 13.326], [-11.791, 4.866, 13.312], [-16.822, 2.115, 13.41], [-18.514, 4.866, 13.48], [-10.142, 2.114, 13.404], [-8.447, 4.866, 13.471], [-0.86, 2.093, 13.658], [-6.87, 2.091, 13.649], [-2.402, 4.833, 13.842], [-5.322, 4.831, 13.827], [-3.864, 2.108, 13.956], [-13.481, 0.275, 14.912], [-15.112, 3.013, 14.939], [-16.742, 0.282, 15.01], [-11.85, 3.013, 14.936], [-10.22, 0.281, 15.005], [-18.34, 3.031, 15.122], [-8.621, 3.03, 15.114], [-0.69, 0.292, 15.315], [-7.038, 0.291, 15.304], [-2.267, 3.042, 15.495], [-5.467, 3.044, 15.485], [-3.867, 0.3, 15.574], [-13.48, 2.096, 16.51], [-15.058, 4.829, 16.543], [-11.902, 4.828, 16.541], [-16.632, 2.1, 16.61], [-10.328, 2.099, 16.605], [-18.187, 4.827, 16.754], [-8.774, 4.825, 16.746], [-0.534, 2.124, 16.905], [-7.199, 2.12, 16.896], [-2.171, 4.87, 17.083], [-5.567, 4.868, 17.076], [-3.871, 2.165, 17.129], [-13.585, 3.881, 20.091], [-11.971, 1.162, 20.1], [-16.809, 3.883, 20.115], [-15.198, 1.162, 20.096], [-0.78, 3.891, 20.168], [-18.414, 1.166, 20.14], [-3.97, 3.899, 20.196], [-2.375, 1.177, 20.187], [-7.16, 3.892, 20.17], [-5.565, 1.178, 20.188], [-10.362, 3.884, 20.12], [-8.758, 1.168, 20.145], [-15.188, 2.987, 21.698], [-13.586, 0.267, 21.692], [-18.393, 2.989, 21.743], [-16.79, 0.268, 21.716], [-2.367, 2.999, 21.792], [-0.765, 0.274, 21.77], [-5.572, 3.0, 21.794], [-3.97, 0.282, 21.8], [-8.778, 2.99, 21.748], [-7.174, 0.275, 21.774], [-11.984, 2.988, 21.701], [-10.381, 0.268, 21.721], [-13.588, 3.889, 23.3], [-11.996, 1.169, 23.308], [-16.773, 3.888, 23.323], [-15.179, 1.169, 23.305], [-0.744, 3.89, 23.373], [-18.372, 1.168, 23.348], [-3.969, 3.893, 23.4], [-2.355, 1.171, 23.392], [-7.195, 3.89, 23.378], [-5.584, 1.172, 23.394], [-10.401, 3.888, 23.328], [-8.801, 1.168, 23.353], [-13.588, 2.019, 26.605], [-11.999, 4.738, 26.612], [-16.778, 2.021, 26.555], [-15.18, 4.74, 26.584], [-0.763, 2.017, 26.506], [-18.383, 4.739, 26.527], [-3.996, 2.017, 26.504], [-2.379, 4.736, 26.498], [-7.215, 2.02, 26.552], [-5.609, 4.738, 26.523], [-10.409, 2.019, 26.603], [-8.815, 4.74, 26.58], [-15.2, 2.921, 28.193], [-13.598, 0.202, 28.215], [-18.407, 2.915, 28.131], [-16.802, 0.2, 28.162], [-2.381, 2.906, 28.098], [-0.777, 0.189, 28.107], [-5.587, 2.913, 28.127], [-3.984, 0.188, 28.104], [-8.794, 2.921, 28.188], [-7.191, 0.198, 28.157], [-11.997, 2.922, 28.222], [-10.396, 0.202, 28.212], [-13.611, 2.027, 29.815], [-11.996, 4.748, 29.821], [-16.826, 2.022, 29.763], [-15.222, 4.746, 29.793], [-0.787, 2.011, 29.711], [-18.424, 4.737, 29.732], [-3.977, 2.01, 29.709], [-2.382, 4.729, 29.7], [-7.168, 2.021, 29.759], [-5.571, 4.735, 29.729], [-10.382, 2.027, 29.812], [-8.772, 4.745, 29.788]]}}, {"contact_face": "(0001)", "contact_strains_percent": [-3.9, -5.9], "area_angstrom2": 104.6, "formula": "S99Si134Ta48", "electron_barrier_eV": 0.09, "hole_barrier_eV": 1.03, "interface_energy_J_per_m2": 0.86, "rough_electron_barriers_at_the_semiconductors_upper_and_lower_faces_from_the_field_in_its_middle_eV": [0.17, 0.01], "k_mesh": [4, 2, 1], "largest_force_eV_per_angstrom": 0.074, "relaxation_settled": true, "thickest_mixed_layer_angstrom": 0.6, "contact_atoms": 147, "contact_atoms_over_3.6_angstrom_from_the_semiconductors": 126, "structure_from_the_learned_potential": {"lattice_angstrom": [[-7.693, 5.44, 0.0], [-3.846, -10.879, 0.0], [2.936, 4.067, 51.664]], "species": ["S", "S", "S", "S", "S", "S", "S", "S", "S", "S", "S", "S", "Ta", "Ta", "Ta", "Ta", "Ta", "Ta", "Ta", "Ta", "Ta", "Ta", "Ta", "Ta", "S", "S", "S", "S", "S", "S", "S", "S", "S", "S", "S", "S", "Si", "Si", "Si", "Si", "Si", "Si", "Si", "Si", "S", "Si", "Si", "Si", "Si", "Si", "Si", "Si", "Si", "Si", "Si", "Si", "Si", "Si", "Si", "Si", "Si", "Si", "Si", "Si", "Si", "Si", "Si", "Si", "Si", "Si", "Si", "Si", "Si", "Si", "Si", "Si", "Si", "Si", "Si", "Si", "Si", "Si", "Si", "Si", "Si", "Si", "Si", "Si", "Si", "Si", "Si", "Si", "Si", "Si", "Si", "Si", "Si", "Si", "Si", "Si", "Si", "Si", "Si", "Si", "Si", "Si", "Si", "Si", "Si", "Si", "Si", "Si", "Si", "Si", "Si", "Si", "Si", "Si", "Si", "Si", "Si", "Si", "Si", "Si", "Si", "Si", "Si", "Si", "Si", "Si", "Si", "Si", "Si", "Si", "Si", "Si", "Si", "Si", "Si", "Si", "Si", "Si", "Si", "Si", "Si", "Si", "Si", "Si", "Si", "Si", "Si", "Si", "Si", "Si", "Si", "Si", "Si", "Si", "Si", "Si", "Si", "Si", "Si", "Si", "Si", "S", "S", "Si", "Si", "Si", "Si", "Si", "Si", "S", "S", "S", "S", "S", "S", "S", "S", "S", "S", "S", "S", "Ta", "Ta", "Ta", "Ta", "Ta", "Ta", "Ta", "Ta", "Ta", "Ta", "Ta", "Ta", "S", "S", "S", "S", "S", "S", "S", "S", "S", "S", "S", "S", "S", "S", "S", "S", "S", "S", "S", "S", "S", "S", "S", "S", "Ta", "Ta", "Ta", "Ta", "Ta", "Ta", "Ta", "Ta", "Ta", "Ta", "Ta", "Ta", "S", "S", "S", "S", "S", "S", "S", "S", "S", "S", "S", "S", "S", "S", "S", "S", "S", "S", "S", "S", "S", "S", "S", "S", "Ta", "Ta", "Ta", "Ta", "Ta", "Ta", "Ta", "Ta", "Ta", "Ta", "Ta", "Ta", "S", "S", "S", "S", "S", "S", "S", "S", "S", "S", "S", "S"], "cartesian_positions_angstrom": [[-6.075, -5.031, -16.788], [-6.418, -8.258, -16.746], [-3.438, -6.839, -16.741], [-3.742, -10.104, -16.738], [-3.114, -3.701, -16.731], [-2.887, -0.56, -16.717], [-8.575, -3.222, -16.691], [-8.929, -6.425, -16.65], [-5.718, -1.852, -16.651], [-8.212, -0.026, -16.616], [-5.429, 1.294, -16.591], [-7.924, 3.089, -16.592], [-5.326, -6.704, -15.226], [-1.733, 0.94, -15.2], [-4.953, -3.603, -15.164], [-10.432, -3.11, -15.157], [-7.837, -4.91, -15.097], [-2.373, -5.333, -15.093], [-2.11, -2.196, -15.084], [-4.352, 2.802, -15.047], [-7.556, -1.734, -15.046], [-4.646, -0.364, -15.02], [-6.872, 4.618, -15.013], [-7.199, 1.446, -14.937], [-3.535, -6.823, -13.636], [-6.267, -8.283, -13.618], [-2.779, -0.476, -13.532], [-6.006, -5.083, -13.524], [-5.689, -2.003, -13.528], [-3.801, -10.0, -13.489], [-3.17, -3.707, -13.488], [-8.687, -3.247, -13.455], [-8.798, -6.365, -13.405], [-8.039, 3.171, -13.398], [-8.254, -0.105, -13.319], [-5.386, 1.364, -13.281], [-3.789, -6.974, -11.469], [-5.919, -8.023, -11.459], [-9.438, -2.696, -11.397], [-7.963, -6.874, -11.378], [-5.82, -2.238, -11.343], [-7.813, -1.041, -11.3], [-5.78, 2.382, -11.287], [-7.988, 3.219, -11.154], [-3.86, -1.488, -10.932], [-3.716, -5.226, -9.856], [-5.773, -4.032, -9.786], [-7.754, 5.259, -9.799], [-1.759, -3.751, -9.736], [-1.937, 1.265, -9.708], [-9.666, -4.194, -9.638], [-7.708, -5.409, -9.6], [-7.776, 0.136, -9.348], [-3.833, -0.066, -9.343], [-5.732, 1.215, -9.338], [-3.816, -6.686, -7.85], [-5.707, -8.15, -7.796], [-5.769, -2.757, -7.734], [-9.689, -2.75, -7.737], [-7.689, 4.123, -7.7], [-7.642, -6.8, -7.696], [-1.903, -2.69, -7.648], [-5.749, 2.777, -7.62], [-7.735, -1.445, -7.644], [-3.839, -1.415, -7.498], [-5.765, -4.088, -5.786], [-5.778, 1.361, -5.746], [-1.912, -4.106, -5.771], [-5.742, -9.478, -5.806], [-9.627, -4.077, -5.781], [-3.836, 0.05, -5.704], [-7.684, -5.435, -5.774], [-0.001, 0.018, -5.766], [-3.845, -5.452, -5.813], [-7.693, -0.026, -5.759], [-3.846, -1.36, -3.846], [-7.693, -6.8, -3.846], [-7.693, 4.08, -3.846], [-3.846, -6.8, -3.846], [-7.693, -1.36, -3.846], [-5.77, -8.159, -3.846], [-5.77, -2.72, -3.846], [-9.616, -2.72, -3.846], [-1.923, -2.72, -3.846], [-5.77, 2.72, -3.846], [-5.77, -9.519, -1.923], [-5.77, -4.08, -1.923], [-9.616, -4.08, -1.923], [-1.923, -4.08, -1.923], [-5.77, 1.36, -1.923], [-3.846, -5.44, -1.923], [-3.846, 0.0, -1.923], [-7.693, 0.0, -1.923], [0.0, 0.0, -1.923], [-7.693, -5.44, -1.923], [-3.846, -6.8, 0.0], [-3.846, -1.36, 0.0], [-7.693, -1.36, 0.0], [-7.693, 4.08, 0.0], [-7.693, -6.8, 0.0], [-1.923, -2.72, 0.0], [-5.77, -8.159, 0.0], [-5.77, 2.72, 0.0], [-9.616, -2.72, 0.0], [-5.77, -2.72, 0.0], [-1.923, -4.08, 1.923], [-5.77, -9.519, 1.923], [-5.77, 1.36, 1.923], [-9.616, -4.08, 1.923], [-5.77, -4.08, 1.923], [0.0, 0.0, 1.923], [-3.846, -5.44, 1.923], [-7.693, -5.44, 1.923], [-7.693, 0.0, 1.923], [-3.846, 0.0, 1.923], [-7.693, 4.08, 3.846], [-3.846, -6.8, 3.846], [-7.693, -6.8, 3.846], [-7.693, -1.36, 3.846], [-3.846, -1.36, 3.846], [-9.616, -2.72, 3.846], [-1.923, -2.72, 3.846], [-5.77, -2.72, 3.846], [-5.77, 2.72, 3.846], [-5.77, -8.159, 3.846], [-9.63, -4.09, 5.76], [-1.918, -4.075, 5.797], [-5.776, -4.093, 5.741], [-5.771, 1.354, 5.767], [-5.768, -9.525, 5.75], [-7.693, -0.004, 5.782], [-0.01, -0.019, 5.784], [-3.841, -0.008, 5.788], [-7.712, -5.441, 5.768], [-3.841, -5.431, 5.774], [-5.783, -8.118, 7.622], [-5.754, -2.732, 7.642], [-9.624, -2.709, 7.66], [-7.725, -6.81, 7.686], [-5.802, 2.692, 7.7], [-7.697, -1.379, 7.703], [-3.832, -1.38, 7.723], [-3.828, -6.783, 7.704], [-7.723, 4.077, 7.735], [-1.921, -2.758, 7.768], [-5.709, -4.154, 9.495], [-5.854, -9.412, 9.548], [-9.64, -4.066, 9.564], [-5.809, 1.25, 9.58], [-7.716, -5.414, 9.59], [-3.914, -10.789, 9.609], [-3.834, -0.029, 9.666], [-7.734, -0.114, 9.705], [-3.778, -5.511, 9.707], [-1.881, -4.047, 9.784], [-5.857, 2.826, 11.289], [-5.635, -2.819, 11.381], [-5.983, -7.988, 11.438], [-7.67, -1.661, 11.566], [-7.936, -6.581, 11.625], [-7.562, 4.35, 11.63], [-3.848, -7.007, 11.621], [-3.811, -1.355, 11.678], [-9.641, -3.039, 11.688], [-1.781, -2.569, 11.765], [-1.994, 1.244, 12.799], [-5.734, -4.391, 12.828], [-9.676, -5.208, 12.894], [-5.917, 1.551, 13.203], [-3.89, 0.413, 13.26], [-3.902, -5.395, 13.292], [-7.503, -0.15, 13.311], [-1.803, -4.328, 13.36], [-9.839, -5.207, 15.191], [-6.293, 2.402, 15.259], [-7.262, -7.071, 15.324], [-6.765, -0.725, 15.355], [-1.244, -1.16, 15.362], [-9.559, -2.006, 15.38], [-4.711, -8.846, 15.425], [-4.104, -2.504, 15.425], [-7.003, -3.833, 15.434], [-4.382, -5.674, 15.432], [-3.742, 0.565, 15.445], [-1.586, -4.228, 15.532], [-7.062, 4.15, 16.862], [-8.046, -5.401, 16.917], [-4.503, 2.33, 16.938], [-10.589, -3.558, 16.956], [-7.383, 0.98, 16.996], [-5.491, -7.218, 16.999], [-1.899, 0.512, 17.013], [-4.878, -0.86, 17.024], [-5.192, -3.982, 17.026], [-7.768, -2.205, 17.029], [-2.589, -5.831, 17.066], [-2.301, -2.582, 17.089], [-9.863, -5.263, 18.506], [-6.318, 2.516, 18.518], [-7.321, -7.053, 18.559], [-3.768, 0.674, 18.572], [-1.117, -1.122, 18.6], [-7.028, -3.907, 18.603], [-4.7, -8.855, 18.608], [-4.446, -5.685, 18.606], [-6.691, -0.685, 18.614], [-9.204, 1.146, 18.629], [-9.572, -2.089, 18.633], [-4.134, -2.49, 18.66], [-4.027, -10.523, 21.921], [-6.592, -8.71, 21.919], [-3.065, -1.004, 21.917], [-3.387, -4.179, 21.919], [-3.708, -7.35, 21.923], [-9.158, -6.897, 21.917], [-5.632, 0.809, 21.915], [-5.953, -2.366, 21.919], [-6.272, -5.539, 21.921], [-8.194, 2.622, 21.918], [-8.517, -0.552, 21.92], [-8.838, -3.725, 21.92], [-2.005, 0.5, 23.525], [-4.569, 2.312, 23.523], [-4.89, -0.861, 23.522], [-5.21, -4.034, 23.526], [-5.531, -7.207, 23.527], [-7.134, 4.126, 23.526], [-7.454, 0.952, 23.524], [-7.775, -2.22, 23.526], [-8.095, -5.394, 23.526], [-2.326, -2.674, 23.524], [-2.646, -5.847, 23.528], [-10.66, -3.58, 23.529], [-4.029, -10.525, 25.131], [-6.594, -8.712, 25.13], [-3.068, -1.005, 25.129], [-3.388, -4.177, 25.131], [-3.708, -7.351, 25.133], [-9.157, -6.899, 25.129], [-5.631, 0.808, 25.128], [-5.951, -2.364, 25.13], [-6.273, -5.537, 25.131], [-8.196, 2.621, 25.129], [-8.515, -0.551, 25.131], [-8.836, -3.725, 25.132], [-1.241, -1.132, 28.442], [-3.807, 0.683, 28.442], [-4.127, -2.492, 28.444], [-4.446, -5.664, 28.445], [-4.766, -8.837, 28.442], [-6.372, 2.495, 28.445], [-6.693, -0.678, 28.447], [-7.012, -3.85, 28.448], [-7.332, -7.023, 28.445], [-1.562, -4.306, 28.446], [-9.575, -2.037, 28.447], [-9.895, -5.21, 28.446], [-1.986, 0.535, 30.046], [-4.55, 2.35, 30.049], [-4.87, -0.824, 30.049], [-5.191, -3.998, 30.052], [-5.512, -7.171, 30.05], [-7.114, 4.162, 30.05], [-7.435, 0.989, 30.053], [-7.755, -2.184, 30.055], [-8.076, -5.357, 30.053], [-2.306, -2.638, 30.05], [-2.627, -5.811, 30.054], [-10.64, -3.544, 30.051], [-1.242, -1.132, 31.654], [-3.805, 0.682, 31.654], [-4.126, -2.492, 31.656], [-4.448, -5.666, 31.658], [-4.769, -8.84, 31.654], [-6.368, 2.496, 31.658], [-6.688, -0.678, 31.659], [-7.01, -3.852, 31.662], [-7.33, -7.026, 31.658], [-1.562, -4.304, 31.659], [-9.576, -2.041, 31.66], [-9.895, -5.212, 31.658]]}, "structure_relaxed_in_r2scan": {"lattice_angstrom": [[-7.693, 5.44, 0.0], [-3.846, -10.879, 0.0], [2.972, 4.056, 51.49]], "species": ["S", "S", "S", "S", "S", "S", "S", "S", "S", "S", "S", "S", "Ta", "Ta", "Ta", "Ta", "Ta", "Ta", "Ta", "Ta", "Ta", "Ta", "Ta", "Ta", "S", "S", "S", "S", "S", "S", "S", "S", "S", "S", "S", "S", "Si", "Si", "Si", "Si", "Si", "Si", "Si", "Si", "S", "Si", "Si", "Si", "Si", "Si", "Si", "Si", "Si", "Si", "Si", "Si", "Si", "Si", "Si", "Si", "Si", "Si", "Si", "Si", "Si", "Si", "Si", "Si", "Si", "Si", "Si", "Si", "Si", "Si", "Si", "Si", "Si", "Si", "Si", "Si", "Si", "Si", "Si", "Si", "Si", "Si", "Si", "Si", "Si", "Si", "Si", "Si", "Si", "Si", "Si", "Si", "Si", "Si", "Si", "Si", "Si", "Si", "Si", "Si", "Si", "Si", "Si", "Si", "Si", "Si", "Si", "Si", "Si", "Si", "Si", "Si", "Si", "Si", "Si", "Si", "Si", "Si", "Si", "Si", "Si", "Si", "Si", "Si", "Si", "Si", "Si", "Si", "Si", "Si", "Si", "Si", "Si", "Si", "Si", "Si", "Si", "Si", "Si", "Si", "Si", "Si", "Si", "Si", "Si", "Si", "Si", "Si", "Si", "Si", "Si", "Si", "Si", "Si", "Si", "Si", "Si", "Si", "Si", "Si", "Si", "S", "S", "Si", "Si", "Si", "Si", "Si", "Si", "S", "S", "S", "S", "S", "S", "S", "S", "S", "S", "S", "S", "Ta", "Ta", "Ta", "Ta", "Ta", "Ta", "Ta", "Ta", "Ta", "Ta", "Ta", "Ta", "S", "S", "S", "S", "S", "S", "S", "S", "S", "S", "S", "S", "S", "S", "S", "S", "S", "S", "S", "S", "S", "S", "S", "S", "Ta", "Ta", "Ta", "Ta", "Ta", "Ta", "Ta", "Ta", "Ta", "Ta", "Ta", "Ta", "S", "S", "S", "S", "S", "S", "S", "S", "S", "S", "S", "S", "S", "S", "S", "S", "S", "S", "S", "S", "S", "S", "S", "S", "Ta", "Ta", "Ta", "Ta", "Ta", "Ta", "Ta", "Ta", "Ta", "Ta", "Ta", "Ta", "S", "S", "S", "S", "S", "S", "S", "S", "S", "S", "S", "S"], "cartesian_positions_angstrom": [[-6.09, -5.025, -16.789], [-6.421, -8.246, -16.738], [-3.456, -6.839, -16.737], [-3.763, -10.09, -16.742], [-3.141, -3.696, -16.731], [-2.897, -0.558, -16.725], [-8.592, -3.217, -16.694], [-8.947, -6.429, -16.666], [-5.737, -1.846, -16.648], [-8.232, -0.037, -16.626], [-5.446, 1.295, -16.605], [-7.935, 3.089, -16.606], [-5.351, -6.679, -15.22], [-1.766, 0.931, -15.199], [-4.975, -3.595, -15.151], [-10.438, -3.121, -15.149], [-7.858, -4.903, -15.1], [-2.384, -5.322, -15.097], [-2.118, -2.209, -15.084], [-4.369, 2.806, -15.048], [-7.574, -1.728, -15.037], [-4.646, -0.349, -15.03], [-6.889, 4.62, -15.018], [-7.218, 1.448, -14.937], [-3.547, -6.828, -13.634], [-6.287, -8.291, -13.607], [-2.79, -0.478, -13.519], [-6.037, -5.072, -13.503], [-5.703, -1.982, -13.516], [-3.827, -10.0, -13.488], [-3.186, -3.704, -13.476], [-8.691, -3.255, -13.436], [-8.83, -6.35, -13.403], [-8.066, 3.162, -13.39], [-8.284, -0.097, -13.301], [-5.409, 1.35, -13.27], [-3.802, -6.96, -11.482], [-5.925, -8.026, -11.462], [-9.457, -2.712, -11.401], [-7.966, -6.869, -11.396], [-5.824, -2.246, -11.348], [-7.828, -1.052, -11.311], [-5.785, 2.387, -11.303], [-7.996, 3.219, -11.164], [-3.836, -1.579, -10.893], [-3.715, -5.229, -9.853], [-5.777, -4.04, -9.785], [-7.751, 5.25, -9.789], [-1.78, -3.74, -9.737], [-1.937, 1.259, -9.718], [-9.658, -4.212, -9.638], [-7.697, -5.424, -9.605], [-7.781, 0.144, -9.368], [-3.828, -0.08, -9.365], [-5.727, 1.203, -9.365], [-3.814, -6.688, -7.855], [-5.702, -8.157, -7.808], [-5.763, -2.75, -7.748], [-9.689, -2.754, -7.748], [-7.684, 4.112, -7.697], [-7.638, -6.814, -7.706], [-1.898, -2.695, -7.641], [-5.744, 2.763, -7.636], [-7.734, -1.444, -7.666], [-3.83, -1.406, -7.504], [-5.765, -4.083, -5.791], [-5.781, 1.361, -5.75], [-1.912, -4.109, -5.769], [-5.735, -9.476, -5.809], [-9.623, -4.073, -5.784], [-3.833, 0.052, -5.705], [-7.681, -5.44, -5.781], [0.007, 0.013, -5.766], [-3.846, -5.456, -5.814], [-7.693, -0.034, -5.767], [-3.846, -1.36, -3.846], [-7.693, -6.8, -3.846], [-7.693, 4.08, -3.846], [-3.846, -6.8, -3.846], [-7.693, -1.36, -3.846], [-5.77, -8.159, -3.846], [-5.77, -2.72, -3.846], [-9.616, -2.72, -3.846], [-1.923, -2.72, -3.846], [-5.77, 2.72, -3.846], [-5.77, -9.519, -1.923], [-5.77, -4.08, -1.923], [-9.616, -4.08, -1.923], [-1.923, -4.08, -1.923], [-5.77, 1.36, -1.923], [-3.846, -5.44, -1.923], [-3.846, 0.0, -1.923], [-7.693, 0.0, -1.923], [0.0, 0.0, -1.923], [-7.693, -5.44, -1.923], [-3.846, -6.8, 0.0], [-3.846, -1.36, 0.0], [-7.693, -1.36, 0.0], [-7.693, 4.08, 0.0], [-7.693, -6.8, 0.0], [-1.923, -2.72, 0.0], [-5.77, -8.159, 0.0], [-5.77, 2.72, 0.0], [-9.616, -2.72, 0.0], [-5.77, -2.72, 0.0], [-1.923, -4.08, 1.923], [-5.77, -9.519, 1.923], [-5.77, 1.36, 1.923], [-9.616, -4.08, 1.923], [-5.77, -4.08, 1.923], [0.0, 0.0, 1.923], [-3.846, -5.44, 1.923], [-7.693, -5.44, 1.923], [-7.693, 0.0, 1.923], [-3.846, 0.0, 1.923], [-7.693, 4.08, 3.846], [-3.846, -6.8, 3.846], [-7.693, -6.8, 3.846], [-7.693, -1.36, 3.846], [-3.846, -1.36, 3.846], [-9.616, -2.72, 3.846], [-1.923, -2.72, 3.846], [-5.77, -2.72, 3.846], [-5.77, 2.72, 3.846], [-5.77, -8.159, 3.846], [-9.631, -4.088, 5.765], [-1.92, -4.074, 5.798], [-5.778, -4.089, 5.747], [-5.772, 1.358, 5.771], [-5.764, -9.521, 5.756], [-7.693, -0.003, 5.783], [-0.009, -0.02, 5.788], [-3.838, -0.006, 5.794], [-7.712, -5.445, 5.777], [-3.843, -5.432, 5.783], [-5.778, -8.122, 7.64], [-5.757, -2.728, 7.651], [-9.621, -2.707, 7.668], [-7.72, -6.81, 7.704], [-5.8, 2.689, 7.714], [-7.699, -1.368, 7.713], [-3.83, -1.378, 7.732], [-3.826, -6.776, 7.724], [-7.722, 4.08, 7.745], [-1.919, -2.761, 7.775], [-5.72, -4.144, 9.512], [-5.852, -9.416, 9.569], [-9.632, -4.06, 9.573], [-5.805, 1.249, 9.604], [-7.713, -5.421, 9.61], [-3.905, -10.786, 9.621], [-3.836, -0.028, 9.678], [-7.736, -0.109, 9.723], [-3.787, -5.502, 9.739], [-1.887, -4.043, 9.803], [-5.847, 2.832, 11.313], [-5.645, -2.816, 11.404], [-5.972, -8.015, 11.48], [-7.681, -1.656, 11.59], [-7.912, -6.587, 11.654], [-7.566, 4.343, 11.641], [-3.844, -7.012, 11.653], [-3.825, -1.353, 11.691], [-9.644, -3.046, 11.702], [-1.786, -2.557, 11.778], [-1.964, 1.154, 12.776], [-5.757, -4.431, 12.81], [-9.683, -5.218, 12.916], [-5.921, 1.553, 13.228], [-3.89, 0.404, 13.29], [-3.914, -5.388, 13.323], [-7.525, -0.14, 13.334], [-1.819, -4.309, 13.386], [-9.837, -5.207, 15.189], [-6.29, 2.424, 15.262], [-7.261, -7.05, 15.326], [-6.752, -0.729, 15.357], [-1.238, -1.15, 15.355], [-9.541, -2.014, 15.402], [-4.7, -8.823, 15.414], [-4.087, -2.506, 15.428], [-7.01, -3.835, 15.436], [-4.384, -5.665, 15.464], [-3.733, 0.591, 15.46], [-1.572, -4.216, 15.546], [-7.062, 4.17, 16.88], [-8.052, -5.399, 16.942], [-4.495, 2.349, 16.95], [-10.587, -3.576, 16.975], [-7.373, 0.986, 17.015], [-5.498, -7.224, 17.016], [-1.879, 0.533, 17.014], [-4.881, -0.868, 17.032], [-5.223, -3.944, 17.039], [-7.733, -2.2, 17.055], [-2.558, -5.85, 17.095], [-2.282, -2.548, 17.102], [-9.858, -5.263, 18.545], [-6.318, 2.525, 18.543], [-7.317, -7.045, 18.584], [-3.765, 0.675, 18.573], [-1.117, -1.106, 18.621], [-7.027, -3.902, 18.632], [-4.695, -8.848, 18.621], [-4.436, -5.673, 18.598], [-6.684, -0.664, 18.644], [-9.204, 1.16, 18.642], [-9.559, -2.087, 18.652], [-4.118, -2.486, 18.673], [-4.028, -10.527, 21.912], [-6.593, -8.715, 21.909], [-3.067, -1.008, 21.907], [-3.389, -4.185, 21.911], [-3.71, -7.356, 21.913], [-9.159, -6.901, 21.909], [-5.632, 0.805, 21.903], [-5.956, -2.37, 21.908], [-6.274, -5.544, 21.912], [-8.196, 2.617, 21.906], [-8.519, -0.557, 21.908], [-8.841, -3.731, 21.912], [-2.006, 0.494, 23.513], [-4.572, 2.306, 23.509], [-4.893, -0.867, 23.507], [-5.212, -4.039, 23.514], [-5.533, -7.215, 23.518], [-7.136, 4.119, 23.511], [-7.455, 0.945, 23.507], [-7.778, -2.226, 23.513], [-8.097, -5.399, 23.515], [-2.328, -2.679, 23.51], [-2.646, -5.854, 23.516], [-10.662, -3.584, 23.518], [-4.029, -10.531, 25.118], [-6.596, -8.718, 25.117], [-3.069, -1.01, 25.113], [-3.387, -4.182, 25.116], [-3.709, -7.355, 25.121], [-9.158, -6.905, 25.115], [-5.632, 0.802, 25.113], [-5.952, -2.368, 25.114], [-6.272, -5.542, 25.118], [-8.196, 2.614, 25.114], [-8.514, -0.555, 25.117], [-8.836, -3.729, 25.119], [-1.239, -1.132, 28.4], [-3.806, 0.685, 28.398], [-4.125, -2.49, 28.402], [-4.444, -5.662, 28.404], [-4.766, -8.836, 28.401], [-6.369, 2.498, 28.403], [-6.689, -0.674, 28.406], [-7.009, -3.848, 28.405], [-7.33, -7.02, 28.401], [-1.56, -4.304, 28.407], [-9.573, -2.035, 28.408], [-9.893, -5.209, 28.404], [-1.981, 0.537, 30.003], [-4.542, 2.355, 30.007], [-4.86, -0.818, 30.008], [-5.184, -3.993, 30.011], [-5.506, -7.167, 30.007], [-7.108, 4.169, 30.008], [-7.427, 0.998, 30.012], [-7.746, -2.178, 30.012], [-8.068, -5.352, 30.01], [-2.301, -2.633, 30.008], [-2.622, -5.806, 30.014], [-10.637, -3.541, 30.009], [-1.239, -1.129, 31.608], [-3.802, 0.686, 31.607], [-4.124, -2.489, 31.61], [-4.447, -5.664, 31.612], [-4.768, -8.838, 31.607], [-6.364, 2.5, 31.611], [-6.684, -0.675, 31.61], [-7.008, -3.85, 31.612], [-7.328, -7.022, 31.609], [-1.558, -4.302, 31.613], [-9.573, -2.039, 31.611], [-9.892, -5.21, 31.61]]}}], "notes_on_the_results": {"notes": ["at electron barriers under 0.11 eV the Fermi level is inside r²SCAN's own conduction band, whose electrons may hold the barrier up", "the search could add or remove atoms at the chemical potentials given, as if from a reservoir, and the interface energy includes what that gained; had the two crystals been their only source, with pure elements left over, the same cells would give 0.94 J/m², or less if those elements reacted in turn"]}, "run_times": ["structure search with the learned potential PET-MAD, 2 runs (274 to 281 atoms): 1,072 to 1,111 s each on 16 vCPUs (AMD EPYC).", "r²SCAN relaxation in our DFT code (274 atoms): 639 s on 60 vCPUs (AMD EPYC).", "r²SCAN single point in our DFT code (274 atoms): 1,121 s on 60 vCPUs (Intel Xeon).", "r²SCAN relaxation in our DFT code (281 atoms): 676 s on 16 vCPUs (Intel Xeon).", "r²SCAN single point in our DFT code (281 atoms): 229 s on 60 vCPUs (AMD EPYC)."]}